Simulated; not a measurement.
{"formula": "Cs2KMnF6", "space_group": "Fm-3m", "property": "relaxed structure and ground state", "method": {"name": "optB86b-vdW", "program": "VASP 6.6.1", "in_general": "The crystal is relaxed with density functional theory in VASP, a plane-wave PAW code, using optB86b-vdW, a nonlocal van der Waals functional, with spin. DFT starts from a learned potential's guess (PET-MAD or PET-OMat) where that lies near the starting structure, and from the starting structure too where the guess goes far. A few collinear magnetic orders are tried wherever a moment survives, and the relaxation keeps the starting symmetry unless such an order lowers it. All this is at 0 K, for perfectly ordered crystals, without zero-point energy, spin–orbit coupling or a Hubbard U. VASP gives the energies, forces and stresses, and our own optimiser moves the atoms and the cell, with the stress corrected for the finite cutoff.", "caveats": ["This functional's exchange is a GGA's, which makes a magnetic insulator's gap far too narrow, or closes it. In our test rev-vdW-DF2 gave NiCl₂ 1.0 eV, where HSE06 gave 4.2."]}, "notes": ["This functional's exchange is a GGA's, which makes a magnetic insulator's gap far too narrow, or closes it. In our test rev-vdW-DF2 gave NiCl₂ 1.0 eV, where HSE06 gave 4.2."], "caution": "Some of these results are doubtful; see the notes after them.", "values": {"volume_Å3_per_atom": 18.39, "density_g_per_cm3": 4.28, "formation_energy_eV_per_atom": -2.88, "band_gap_eV": 0.33, "least_direct_gap_eV": 0.41, "magnetic_order": "ferromagnetic", "net_spin_moment_μB_per_formula_unit": 4.0, "largest_atomic_spin_moment_μB": 3.17}, "structure": {"cell": {"a": 9.028}, "sites": [["Cs", "8c", 0.25, 0.25, 0.25], ["K", "4a", 0, 0, 0], ["Mn", "4b", 0.5, 0.5, 0.5], ["F", "24e", 0.2835, 0, 0]], "relaxed_in": "optB86b-vdW", "starting_structure": "a calculated one from the Materials Project", "before_relaxation": {"space_group": "Fm-3m", "cell": {"a": 9.218}, "sites": [["Cs", "8c", 0.25, 0.25, 0.25], ["K", "4a", 0, 0, 0], ["Mn", "4b", 0.5, 0.5, 0.5], ["F", "24e", 0.2842, 0, 0]]}}, "notes_on_the_results": {"notes": ["Relaxed Cs₂KMnF₆: space group Fm-3m, 10 atoms in the primitive cell, 18.39 Å³ per atom, 4.28 g/cm³", "Neighbours: Cs has 12 F at 3.21 Å [CsF₁₂ cuboctahedron]. K has 6 F at 2.56 Å [KF₆ octahedron]. Mn has 6 F at 1.95 Å [MnF₆ octahedron]. F has 1 Mn at 1.95 Å, 1 K at 2.56 Å and 4 Cs at 3.21 Å. The shortest Cs–K distance is 3.91 Å and Cs–Mn 3.91 Å.", "Formation energy: −2.880 eV per atom, from bcc Cs (space group Im-3m), bcc K (space group Im-3m), antiferromagnetic γ-Mn (space group I4/mmm, not its usual form) and F₂ molecules.", "Magnetism: undecided, since the lowest states are too close to rank with confidence. One has opposed spins and no net moment, and the results here are for another, which is ferromagnetic, with a net moment of 4.00 μB per formula unit (μ₀M = 0.254 T). The moments within atomic spheres, whose radii are about 0.4 of each atom's shortest bond and so grow with it, are Mn 3.17; F 0.05 and 0.01 μB.", "No state is clearly lower than this one, of those found from ten collinear starts. On one structure close to the final one, rougher runs with fewer k-points give the states these energies in meV per Mn, by the share of Mn–Mn pairs that are opposed: all at 6.35 Å, −15.2; half at 6.35 Å, −8.6; parallel, 0. With each relaxed and with the full k-points, the best other state lies 0.4 meV per Mn lower. That is within these runs' error, and here parallel spins are shown.", "The starting symmetry leaves electrons in a partly filled degenerate level, so strains that split it were tried too, and led to this state.", "Parallel spins gain 104 meV per Mn on leaving the crystal's symmetry, under which the electrons share a degenerate level's orbitals equally. That comes from filling some of those orbitals rather than others, together with the distortion, and mostly from the filling if the atoms hardly move.", "That distortion strains the crystal by up to 2.4% and shifts atoms by up to 0.07 Å, which is averaged out in the structure above. Before that averaging, Mn has 6 F (2 at 1.84 and 4 at 2.01 Å).", "Band gap (optB86b-vdW): 0.33 eV, indirect, from L to X. Both edges belong to the majority spin. The least direct gap within one spin is 0.41 eV, at X."]}, "run_times": {"this_calculation": ["The learned potential PET-OMat, first guess at the structure, which DFT may not use (10 atoms): 10 s on 4 vCPUs (Intel Xeon).", "VASP, optB86b-vdW single point, 10 runs (10 atoms, spin-polarised): from 34 s (3×3×3 k-mesh, light settings) to 2.5 min (5×5×5 k-mesh) on 16 vCPUs, summing to 14 min.", "VASP, optB86b-vdW single point, 5 runs (20 atoms, spin-polarised): from 1.7 min (32 k-points, light settings) to 2.8 min (64 k-points) on 32 vCPUs, summing to 11 min.", "The learned potential PET-OMat, finite-difference Hessian to precondition DFT's relaxation, 2 runs (10 atoms): 11 to 12 s each on 4 vCPUs (AMD EPYC).", "VASP, optB86b-vdW relaxation, 2 runs (10 atoms, 5×5×5 k-mesh, spin-polarised): 5.6 min (4 steps) and 11 min (7 steps) on 16 vCPUs (Intel Xeon).", "VASP, optB86b-vdW single point with band energies (10 atoms, 5×5×5 k-mesh, bands at 92 k-points, spin-polarised): 4.6 min on 16 vCPUs (AMD EPYC).", "Together these used 15 vCPU-hours."]}}